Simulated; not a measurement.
{"formula": "Ca4Nb2O9", "space_group": "P1", "property": "Bader charges", "method": {"name": "r²SCAN, with Bader's analysis of the density", "program": "our DFT code", "known_error": "In our tests on over 100 crystals, our DFT code's and VASP's mean charges of an element differed by 0.01 e in the median, and by about 0.3 e at most, in perchlorates, where our DFT code's match a calculation with all the electrons."}, "notes": ["Sites are numbered by element in the order of the structure's list, and are given only where an element's atoms differ by 0.05 e or more.", "A Bader charge is not an oxidation state: in a salt it's usually smaller, and in an alloy it also counts how the atoms share the space.", "Our own script averages the atoms' charges, and gives any maximum of the density on a bond between two like atoms of a non-metal or metalloid to those atoms.", "The remaining notes are on the crystal's structure and ground state.", "In a wide-gap oxide of Ti, V, Nb, Ta, Mo or W, the gap in r²SCAN is typically 0 to 15% below the measured edge of absorption, by our tests."], "caution": "The crystal's structure or ground state is in some doubt; see the notes after the results.", "structure": {"cell": {"a": 7.99, "b": 9.755, "c": 11.318, "alpha": 72.41, "beta": 88.57, "gamma": 67.22}, "sites": [["Ca", "1a", 0, 0, 0], ["Ca", "1a", 0.0021, 0.0016, 0.5005], ["Ca", "1a", 0.0559, 0.3667, 0.3838], ["Ca", "1a", 0.1301, 0.316, 0.9272], ["Ca", "1a", 0.2255, 0.0132, 0.7352], ["Ca", "1a", 0.2985, 0.9614, 0.2669], ["Ca", "1a", 0.3274, 0.343, 0.6665], ["Ca", "1a", 0.3809, 0.6962, 0.0716], ["Ca", "1a", 0.4679, 0.6488, 0.5947], ["Ca", "1a", 0.5349, 0.3571, 0.4083], ["Ca", "1a", 0.6242, 0.3002, 0.9338], ["Ca", "1a", 0.6722, 0.6622, 0.3375], ["Ca", "1a", 0.7024, 0.0384, 0.7245], ["Ca", "1a", 0.7797, 0.9852, 0.2654], ["Ca", "1a", 0.8768, 0.6755, 0.0753], ["Ca", "1a", 0.9401, 0.6417, 0.6176], ["Nb", "1a", 0.1552, 0.672, 0.3437], ["Nb", "1a", 0.1662, 0.6864, 0.8328], ["Nb", "1a", 0.3243, 0.3414, 0.1566], ["Nb", "1a", 0.4873, 0.016, 0.4933], ["Nb", "1a", 0.5052, 0.998, 0.9979], ["Nb", "1a", 0.6776, 0.661, 0.8392], ["Nb", "1a", 0.8314, 0.3188, 0.1695], ["Nb", "1a", 0.8454, 0.3302, 0.6593], ["O", "1a", 0.0113, 0.7958, 0.4376], ["O", "1a", 0.0176, 0.8755, 0.7147], ["O", "1a", 0.0482, 0.3588, 0.7267], ["O", "1a", 0.0635, 0.3945, 0.1531], ["O", "1a", 0.0899, 0.7538, 0.9758], ["O", "1a", 0.1386, 0.844, 0.1952], ["O", "1a", 0.2219, 0.4641, 0.4646], ["O", "1a", 0.2442, 0.573, 0.7144], ["O", "1a", 0.2688, 0.008, 0.9416], ["O", "1a", 0.308, 0.923, 0.5305], ["O", "1a", 0.3172, 0.4535, 0.985], ["O", "1a", 0.3225, 0.5009, 0.2236], ["O", "1a", 0.3492, 0.1991, 0.3499], ["O", "1a", 0.3628, 0.1485, 0.11], ["O", "1a", 0.3831, 0.7333, 0.8356], ["O", "1a", 0.3961, 0.6618, 0.3913], ["O", "1a", 0.4123, 0.1112, 0.6262], ["O", "1a", 0.4576, 0.1934, 0.8636], ["O", "1a", 0.5291, 0.8193, 0.1443], ["O", "1a", 0.5876, 0.8922, 0.3823], ["O", "1a", 0.6018, 0.3456, 0.6107], ["O", "1a", 0.6184, 0.2665, 0.1735], ["O", "1a", 0.6407, 0.8582, 0.9002], ["O", "1a", 0.6505, 0.7997, 0.6687], ["O", "1a", 0.6792, 0.497, 0.7837], ["O", "1a", 0.6875, 0.5482, 0.0223], ["O", "1a", 0.6962, 0.0741, 0.4899], ["O", "1a", 0.7271, 0.0044, 0.0607], ["O", "1a", 0.7562, 0.4311, 0.2901], ["O", "1a", 0.7762, 0.5409, 0.5396], ["O", "1a", 0.8571, 0.1588, 0.806], ["O", "1a", 0.9127, 0.2455, 0.0298], ["O", "1a", 0.9413, 0.6056, 0.8548], ["O", "1a", 0.9487, 0.6474, 0.2752], ["O", "1a", 0.984, 0.1286, 0.2885], ["O", "1a", 0.9886, 0.2083, 0.5643]], "relaxed_in": "r²SCAN", "starting_structure": "a calculated one from the Materials Project"}, "values": {"mean_charges_e": {"Ca": 1.59, "Nb": 2.82, "O": -1.34}, "charges_of_unlike_sites_e": {"Ca1": 1.57, "Ca2": 1.58, "Ca3": 1.59, "Ca4": 1.6, "Ca5": 1.6, "Ca6": 1.6, "Ca7": 1.56, "Ca8": 1.61, "Ca9": 1.61, "Ca10": 1.61, "Ca11": 1.61, "Ca12": 1.55, "Ca13": 1.61, "Ca14": 1.6, "Ca15": 1.6, "Ca16": 1.59, "O1": -1.31, "O2": -1.28, "O3": -1.36, "O4": -1.31, "O5": -1.33, "O6": -1.35, "O7": -1.35, "O8": -1.34, "O9": -1.37, "O10": -1.35, "O11": -1.29, "O12": -1.3, "O13": -1.33, "O14": -1.34, "O15": -1.32, "O16": -1.37, "O17": -1.35, "O18": -1.35, "O19": -1.36, "O20": -1.35, "O21": -1.37, "O22": -1.32, "O23": -1.34, "O24": -1.32, "O25": -1.27, "O26": -1.35, "O27": -1.36, "O28": -1.36, "O29": -1.35, "O30": -1.36, "O31": -1.35, "O32": -1.32, "O33": -1.31, "O34": -1.36, "O35": -1.3, "O36": -1.31}, "mean_basin_volumes_Å3": {"Ca": 11.7, "Nb": 9.1, "O": 14.2}}, "ground_state": {"method": "r²SCAN", "program": "our DFT code", "energy_above_hull_meV_per_atom": 23, "magnetic_order": "none"}, "notes_on_the_results": {"notes": ["The remaining notes are on the crystal's structure and ground state.", "The crystal lies 23 meV per atom above another structure of this formula, one from the Materials Project in space group P2_1/c."]}, "run_times": {"this_property": ["Our DFT code, r²SCAN single point with Bader charges (60 atoms, 60 k-points): 99 s on 16 vCPUs (AMD EPYC)."]}}